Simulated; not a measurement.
{"formula": "Zn2GaSbO6", "space_group": "R3", "property": "electronic permittivity and Born charges", "method": {"name": "HSE06 perturbation theory, with the ions held, on the structure from r²SCAN", "program": "dft", "known_error": "In our tests of HSE06 on 19 crystals without moments, the electronic permittivity was typically 2% from the measured one, and at worst 35% too low."}, "notes": ["The indices and the reflectance, at normal incidence, hold well below the gap and above the vibrations, and the polarisability is by Clausius and Mossotti's relation. A single permittivity is a mean over directions, and the single index and the reflectance follow from the mean electronic permittivity. The principal indices are listed lowest first, and the birefringence is their spread.", "Tensors have x along a and y in the plane of a and b, and a Born tensor is that of the atom at its site's listed position, with a row for each direction of the field. An element's sites are numbered in the structure's order.", "The structure's stability wasn't tested in HSE06.", "The values leave out spin–orbit coupling.", "The remaining notes are on the crystal's structure and ground state.", "The gap of an oxide of Zn, Cd, In or tetravalent Sn in r²SCAN is often half the real one."], "values": {"electronic_permittivity": 4.01, "refractive_index": 2.0, "principal_refractive_indices": [1.981, 2.012, 2.012], "birefringence": 0.031, "reflectance_below_the_gap": 0.111, "electronic_polarisability_Å3_per_formula_unit": 12.5, "electronic_permittivity_tensor": [[4.05, 0, 0], [0, 4.05, 0], [0, 0, 3.92]], "born_charges_e": [{"site": "Zn1", "mean": 2.29, "tensor": [[2.42, 0.04, 0], [-0.04, 2.42, 0], [0, 0, 2.02]]}, {"site": "Zn2", "mean": 2.35, "tensor": [[2.36, 0.1, 0], [-0.1, 2.36, 0], [0, 0, 2.33]]}, {"site": "Ga", "mean": 3.62, "tensor": [[3.58, -0.31, 0], [0.31, 3.58, 0], [0, 0, 3.7]]}, {"site": "Sb", "mean": 4.77, "tensor": [[4.79, 0.14, 0], [-0.14, 4.79, 0], [0, 0, 4.73]]}, {"site": "O1", "mean": -2.18, "tensor": [[-2.02, 0.04, 0.2], [0.03, -2.39, -0.49], [0.32, -0.53, -2.12]]}, {"site": "O2", "mean": -2.16, "tensor": [[-2.36, 0.11, -0.37], [0.1, -2.0, 0.36], [-0.32, 0.45, -2.14]]}]}, "structure": {"cell": {"a": 5.153, "c": 13.606}, "sites": [["Zn", "3a", 0, 0, 0], ["Zn", "3a", 0, 0, 0.4988], ["Ga", "3a", 0, 0, 0.2207], ["Sb", "3a", 0, 0, 0.7173], ["O", "9b", 0.0441, 0.3502, 0.7903], ["O", "9b", 0.0438, 0.6926, 0.2902]], "relaxed_in": "r²SCAN", "starting_structure": "a calculated one from the Alexandria database"}, "ground_state": {"method": "r²SCAN", "program": "dft", "energy_above_hull_meV_per_atom": 42, "magnetic_order": "none"}, "run_times": {"this_property": ["HSE06 single point (10 atoms, 50 k-points): 12 s on 16 vCPUs (Intel Xeon).", "HSE06 DFPT permittivity and Born charges with their ground state (10 atoms, 50 k-points, further k-points of its own for the field's response): 41 s on 16 vCPUs (Intel Xeon).", "Together these used 14 vCPU-minutes."]}}